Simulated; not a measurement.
{"material": "V(110) on SnO₂(100) (rutile structure)", "family": "metal films on ceramics with which they would react", "design": {"metal": "V(110)", "substrate": "SnO2(100)"}, "interface": "V(110) on SnO₂(100) (rutile structure)", "metal_structure": "bcc", "model": "A clean film on a clean face, at 0 K. It is strained to a common cell with at least six of its atoms to a layer, and never to a smaller one or a multiple of that, even where the two lattices match, so it usually meets the face at many different sites. The work of adhesion is the work to part them, or twice the metal's surface energy if that is less. The contact angle follows from it by the Young–Dupré equation.", "method": "r²SCAN+rVV10 with PAW at 450 eV, in the DFT code. The learned potential PET-MAD searched for the face's reconstruction and the film's placing, and DFT relaxed the lowest that it found, with the ceramic's lower half held and the film's outer layers rigid. There is no dipole correction. Each material's crystal and surface energy, and an insulator's band edges, were calculated once beforehand, and aren't among this design's timed runs.", "check_against_measurements": {"summary": "This method failed its check. On 45 pairs that would react, changes in the work of adhesion were 1.3 J/m² from those of liquid drops, mostly read at second hand, where 0.45 was allowed and predicting none gives 0.94. Under half of the large changes had the right sign. The drops' works were divided by 0.78, for temperature. A real drop lies on the products of its reaction, while this film lies on the unreacted crystal. The angle was not scored, and the height and any barrier are unchecked.", "properties": {}}, "warnings": ["A barrier below about 1 eV may be no barrier at all, since r²SCAN's Fermi level stops near its own conduction edge, which lies up to 0.8 eV below HSE06's."], "caution": "Some of these results are doubtful; see the notes after them.", "work_of_adhesion_J_per_m2": 4.89, "work_to_part_J_per_m2": 4.89, "work_to_part_before_sides_relax_J_per_m2": 10.11, "work_to_part_by_PET_MAD_J_per_m2": 4.57, "given_back_as_sides_relax_J_per_m2": {"film": 0.07, "ceramic": 5.15}, "contact_angle_degrees": 48, "metal_surface_energy_J_per_m2": 2.92, "ceramic_surface_energy_mean_of_both_faces_J_per_m2": 1.69, "first_layer_above_highest_ceramic_atom_angstrom": 1.13, "first_layer_to_nearest_ceramic_atom": {"V–O": {"least_angstrom": 1.85, "mean_angstrom": 1.91, "film_atoms": 10, "film_atoms_near_the_least": 10, "near_means_within_angstrom": 0.35}, "V–Sn": {"least_angstrom": 2.77, "mean_angstrom": 2.96, "film_atoms": 10, "film_atoms_near_the_least": 9, "near_means_within_angstrom": 0.35}}, "in_the_top_angstrom_of_a_cell_of_the_bare_face": "1 O", "area_angstrom2": 60.7, "film_principal_strains": [0.0082, -0.0385], "angle_as_laid_between_film_shortest_in_plane_bond_and_face_shortest_repeat_degrees": 0.0, "k_mesh": [5, 3, 1], "electron_barrier_with_HSE06_edges_eV": -0.84, "ceramic_HSE06_gap_on_its_mesh_eV": 2.92, "barrier_range_over_the_middle_atoms_eV": 0.34, "barrier_definition": "The bulk's HSE06 conduction edge, lined up on the electrostatic potential at the slab's middle atoms, less the slab's r²SCAN+rVV10 Fermi level. The range is the span of those atoms' line-ups. That span is between single sites of a thin, relaxed slab, and isn't the mean's error. In 173 test designs the innermost atoms alone moved the mean by at most about 0.25 eV.", "bulk_HSE06_and_r2SCAN_edges_seconds_on_16_CPUs": 33, "structure_relaxed_by_PET_MAD": {"cell_angstrom": [[-4.746, 3.197, 0.0], [-4.746, -9.592, 0.0], [0.0, 0.0, 28.228]], "elements": ["O", "O", "O", "O", "Sn", "Sn", "Sn", "Sn", "O", "O", "O", "O", "O", "O", "O", "O", "Sn", "Sn", "Sn", "Sn", "O", "O", "O", "O", "O", "O", "O", "O", "Sn", "Sn", "Sn", "Sn", "O", "O", "O", "O", "O", "O", "O", "O", "Sn", "Sn", "Sn", "Sn", "O", "O", "O", "O", "V", "V", "V", "V", "V", "V", "V", "V", "V", "V", "V", "V", "V", "V", "V", "V", "V", "V", "V", "V", "V", "V", "V", "V", "V", "V", "V", "V", "V", "V", "V", "V", "V", "V", "V", "V", "V", "V", "V", "V"], "positions_angstrom": [[-4.074, -7.993, 5.5], [-4.074, -4.796, 5.5], [-4.074, 1.599, 5.5], [-4.074, -1.598, 5.5], [-4.683, -6.394, 6.531], [-4.683, -3.197, 6.531], [-9.429, -6.394, 6.531], [-4.683, 0.0, 6.531], [-5.791, -4.796, 7.392], [-5.791, -1.598, 7.392], [-5.791, -7.993, 7.392], [-1.045, -1.598, 7.392], [-8.089, -6.395, 8.046], [-3.343, -6.395, 8.046], [-3.343, 0.0, 8.046], [-3.343, -3.197, 8.046], [-7.12, -4.796, 8.936], [-2.374, -4.796, 8.936], [-2.374, 1.599, 8.936], [-2.374, -1.599, 8.936], [-6.197, -6.395, 9.857], [-6.197, -3.197, 9.857], [-1.451, 0.0, 9.857], [-6.197, 0.0, 9.857], [-8.564, -4.803, 10.406], [-3.809, -4.785, 10.425], [-3.821, 1.589, 10.425], [-3.82, -1.586, 10.43], [-4.728, -6.402, 11.284], [-4.758, -3.182, 11.302], [0.005, -0.007, 11.299], [-4.767, 0.003, 11.32], [-5.544, -4.81, 12.344], [-5.635, -1.588, 12.341], [-5.58, -8.0, 12.324], [-0.86, -1.587, 12.353], [-7.942, -6.392, 12.696], [-3.196, -6.436, 12.707], [-3.25, 0.015, 12.756], [-3.252, -3.165, 12.731], [-7.087, -4.824, 13.694], [-7.232, -1.598, 13.68], [-7.114, -7.983, 13.686], [-2.413, -1.577, 13.721], [-4.571, -6.845, 15.221], [-5.192, -2.985, 15.134], [0.08, -0.038, 15.156], [-0.162, -3.091, 15.217], [-10.866, -8.676, 16.385], [-8.512, -5.076, 16.24], [-10.857, -6.131, 16.307], [-13.224, -7.078, 16.414], [-6.069, -1.61, 16.221], [-8.404, -2.475, 16.39], [-10.861, -3.554, 16.267], [-8.539, -7.722, 16.243], [-8.505, -0.018, 16.294], [-6.152, -4.196, 16.324], [-9.663, -9.465, 18.458], [-7.315, -5.933, 18.41], [-9.666, -6.895, 18.41], [-12.036, -7.861, 18.506], [-4.923, -2.434, 18.442], [-7.307, -3.391, 18.418], [-9.694, -4.336, 18.42], [-12.051, -5.289, 18.444], [-7.294, -0.836, 18.452], [-9.684, -1.782, 18.431], [-10.862, -8.658, 20.623], [-8.489, -5.141, 20.623], [-10.862, -6.1, 20.623], [-13.235, -7.06, 20.623], [-6.116, -1.624, 20.623], [-8.489, -2.583, 20.623], [-10.862, -3.542, 20.623], [-8.489, -7.699, 20.623], [-8.489, -0.025, 20.623], [-6.116, -4.182, 20.623], [-9.675, -9.458, 22.728], [-7.302, -5.94, 22.728], [-9.675, -6.9, 22.728], [-12.048, -7.859, 22.728], [-4.929, -2.423, 22.728], [-7.302, -3.382, 22.728], [-9.675, -4.342, 22.728], [-12.048, -5.301, 22.728], [-7.302, -0.824, 22.728], [-9.675, -1.784, 22.728]]}, "structure_relaxed_by_DFT": {"cell_angstrom": [[-4.746, 3.197, 0.0], [-4.746, -9.592, 0.0], [0.0, 0.0, 28.228]], "elements": ["O", "O", "O", "O", "Sn", "Sn", "Sn", "Sn", "O", "O", "O", "O", "O", "O", "O", "O", "Sn", "Sn", "Sn", "Sn", "O", "O", "O", "O", "O", "O", "O", "O", "Sn", "Sn", "Sn", "Sn", "O", "O", "O", "O", "O", "O", "O", "O", "Sn", "Sn", "Sn", "Sn", "O", "O", "O", "O", "V", "V", "V", "V", "V", "V", "V", "V", "V", "V", "V", "V", "V", "V", "V", "V", "V", "V", "V", "V", "V", "V", "V", "V", "V", "V", "V", "V", "V", "V", "V", "V", "V", "V", "V", "V", "V", "V", "V", "V"], "positions_angstrom": [[-4.074, -7.993, 5.5], [-4.074, -4.796, 5.5], [-4.074, 1.599, 5.5], [-4.074, -1.598, 5.5], [-4.683, -6.394, 6.531], [-4.683, -3.197, 6.531], [-9.429, -6.394, 6.531], [-4.683, 0.0, 6.531], [-5.791, -4.796, 7.392], [-5.791, -1.598, 7.392], [-5.791, -7.993, 7.392], [-1.045, -1.598, 7.392], [-8.089, -6.395, 8.046], [-3.343, -6.395, 8.046], [-3.343, 0.0, 8.046], [-3.343, -3.197, 8.046], [-7.12, -4.796, 8.936], [-2.374, -4.796, 8.936], [-2.374, 1.599, 8.936], [-2.374, -1.599, 8.936], [-6.197, -6.395, 9.857], [-6.197, -3.197, 9.857], [-1.451, 0.0, 9.857], [-6.197, 0.0, 9.857], [-8.586, -4.803, 10.374], [-3.829, -4.792, 10.389], [-3.836, 1.59, 10.39], [-3.838, -1.592, 10.389], [-4.733, -6.402, 11.29], [-4.749, -3.187, 11.302], [0.003, -0.008, 11.301], [-4.753, -0.0, 11.315], [-5.549, -4.805, 12.342], [-5.625, -1.591, 12.326], [-5.584, -8.001, 12.328], [-0.847, -1.595, 12.35], [-7.912, -6.395, 12.633], [-3.167, -6.425, 12.649], [-3.197, -0.004, 12.694], [-3.212, -3.169, 12.678], [-7.121, -4.823, 13.68], [-7.213, -1.6, 13.67], [-7.132, -7.986, 13.685], [-2.402, -1.586, 13.727], [-4.643, -6.86, 15.11], [-5.109, -2.978, 15.047], [0.049, -0.056, 15.089], [-0.118, -3.113, 15.123], [-10.854, -8.67, 16.257], [-8.486, -5.067, 16.207], [-10.836, -6.101, 16.289], [-13.171, -7.068, 16.336], [-6.035, -1.623, 16.172], [-8.374, -2.547, 16.305], [-10.853, -3.516, 16.239], [-8.49, -7.695, 16.193], [-8.465, -0.04, 16.243], [-6.149, -4.154, 16.267], [-9.65, -9.453, 18.413], [-7.294, -5.925, 18.364], [-9.663, -6.888, 18.386], [-12.025, -7.854, 18.412], [-4.896, -2.413, 18.404], [-7.286, -3.371, 18.399], [-9.677, -4.321, 18.39], [-12.034, -5.295, 18.39], [-7.285, -0.818, 18.377], [-9.664, -1.768, 18.38], [-10.85, -8.65, 20.503], [-8.477, -5.133, 20.503], [-10.85, -6.092, 20.503], [-13.223, -7.051, 20.503], [-6.104, -1.616, 20.503], [-8.477, -2.575, 20.503], [-10.85, -3.534, 20.503], [-8.477, -7.691, 20.503], [-8.477, -0.017, 20.503], [-6.104, -4.174, 20.503], [-9.664, -9.449, 22.607], [-7.291, -5.932, 22.607], [-9.664, -6.891, 22.607], [-12.037, -7.851, 22.607], [-4.918, -2.415, 22.607], [-7.291, -3.374, 22.607], [-9.664, -4.334, 22.607], [-12.037, -5.293, 22.607], [-7.291, -0.816, 22.607], [-9.664, -1.776, 22.607]]}, "notes_on_the_results": {"known_limit": "The size of a negative barrier is unsure. Such a value says only that this method finds no barrier, with r²SCAN+rVV10's Fermi level above even HSE06's bulk conduction edge. Electrons can then enter the ceramic and bend its bands over 1 to 3 nm, so the value depends on the depth at which it's read, which here is the middle of a thin slab. On TiO₂ and titanates, and less so on NaTaO₃ and WO₃, a negative value may come more from the line-up than from bending, as it depends on which atoms place the edge. Which atoms place the edge correctly wasn't established.", "warnings": ["This interface has reacted: the film has pulled 4 O out of place, breaking each one's shortest bond to the ceramic. So these works are not those of an intact interface.", "The ceramic's top, from which the height is taken, is at its highest O, and 0.38 Å above the bare face's. Of the atoms in its outer 1 Å, 4 of 4 O have risen by 0.30 to 0.38 Å.", "Relaxed from where they part, the two sides would give 6.04 J/m². The work to part is less, since a side lies lower when it's relaxed as it was first made.", "The ceramic itself would cleave for less than the work of adhesion, at 3.38 J/m².", "By PET-MAD's energies of known phases, these two would react, by 0.53 eV an atom. This is their contact before any new phase has grown."]}, "run_times": ["search of a film's placings with PET-MAD (88 atoms): 135 s on 16 vCPUs (AMD EPYC).", "r²SCAN+rVV10 relaxation of a slab, 6 runs (40 to 88 atoms): 55 to 838 s each on 16 vCPUs (Intel Xeon).", "r²SCAN+rVV10 levels of a slab (88 atoms): 78 s on 16 vCPUs (Intel Xeon)."]}